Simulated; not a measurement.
{"formula": "Mg2NiIr5B2", "space_group": "P4/mbm", "property": "surface energy and work function", "of": {"face": "(3 1 0)", "terminations": ["B, with half a plane of Ir at 0.53 Å and 2 Ir at 0.75 Å beneath it as cut", "half a plane of Ir, with Ir at 0.42 Å and Mg at 0.67 Å beneath it as cut"]}, "method": {"name": "r²SCAN on a slab", "program": "dft", "known_error": "In our r²SCAN tests on four faces of Fe and Ni, work functions were 0.25 to 1.0 eV too low, and Fe's mean surface energy matched measurement; other magnets' are untested."}, "notes": ["The slab was started in the crystal's magnetic order, and no other was tried at the face.", "The surface stress is rough: in our test on one face of a metal, it went from 0.8 to 1.9 N/m with the mesh and the thickness.", "The moments are sizes, for each element's outermost atoms, however deep those lie. Each is within a sphere whose radius is about 0.4 of its atom's shortest bond, so a change in that bond at the face changes the value by that alone.", "The cut isn't flat, but goes round some atoms.", "The cut breaks 23.4 Mg–Ir (2.74 to 2.92 Å), 14.0 Ir–Ir (2.76 to 2.96 Å), 11.7 Ni–Ir (2.55 Å), 8.2 Mg–B (2.59 to 2.87 Å) and 4.7 Ir–B (2.15 to 2.22 Å) bonds per nm², for the two new faces together.", "The slab's two sides differ, so its energy and stress are their means, and any pair of numbers is in the order of the terminations.", "The slab is bare and stoichiometric. A learned potential (PET-OMat) chose its cut and starting positions, from which r²SCAN relaxed it, with its middle held. A reconstruction may have been missed, and no other thickness was tried.", "The values leave out spin–orbit coupling.", "The remaining notes are on the crystal's structure and ground state.", "r²SCAN can give a metal moments that are too large, or that the real one lacks, and can choose the wrong order."], "caution": "Some of these results are doubtful; see the notes after them.", "values": {"mean_surface_energy_J_per_m2": 2.35, "work_function_eV": [4.9, 4.51], "mean_tensile_surface_stress_averaged_over_directions_N_per_m": 1.8, "outer_atoms_move_out_from_slab_middle_A": [{"B": -0.48}, {"Ir": -0.15}], "moment_within_spheres_of_topmost_atoms_μB": [{"Ni": 0.93}, {"Ni": 1.02}], "their_moment_within_spheres_in_the_crystal_μB": [{"Ni": 0.83}, {"Ni": 0.83}]}, "structure": {"cell": {"a": 9.326, "c": 2.904}, "sites": [["Mg", "4g", 0.1765, 0.6765, 0], ["Ni", "2a", 0, 0, 0], ["Ir", "2c", 0, 0.5, 0.5], ["Ir", "8j", 0.071, 0.2128, 0.5], ["B", "4g", 0.3729, 0.8729, 0]], "relaxed_in": "r²SCAN", "starting_structure": "a calculated one from the Materials Project", "slab": {"atoms": 80, "thickness_A": 11.8, "surface_cell": {"a": 2.9, "b": 29.49, "gamma": 90.0}}}, "ground_state": {"method": "r²SCAN", "program": "dft", "energy_above_hull_meV_per_atom": 0, "magnetic_order": "antiferromagnetic", "kind_of_order_is_decided_in_this_method": false}, "notes_on_the_results": {"notes": ["The final run, on a finer mesh than the relaxation's, leaves forces of up to 0.09 eV/Å, so the moves are rough.", "Another cut of this face gives 2.35 J/m², as the mean of its two sides.", "The remaining notes are on the crystal's structure and ground state.", "The magnetic order is undecided, since the lowest states are too close to rank with confidence."]}, "run_times": {"this_property": ["The learned potential PET-OMat, first guess at the structure, which DFT may not use (40 atoms): 9 s on 4 vCPUs (AMD EPYC).", "The learned potential PET-OMat, screening and relaxations of candidate slabs, 3 runs (at most 96 atoms): from 44 s (1 face) to 1.8 min (3 faces) on 16 vCPUs (Intel Xeon), summing to 3.4 min.", "r²SCAN relaxation in a fixed cell, 5 runs (spin-polarised, cell with vacuum): from 3.1 min (40 atoms, 39 k-points, 5 steps) to 16 min (80 atoms, 26 k-points, 7 steps) on 16 vCPUs (Intel Xeon), summing to 49 min.", "r²SCAN single point, 8 runs (spin-polarised): from 2.7 min (40 atoms, 399 k-points) to 13 min (80 atoms, 38 k-points, cell with vacuum) on 16 vCPUs (Intel Xeon), summing to 49 min.", "Together these used 27 vCPU-hours.", "These runs were for 5 cuts of its faces together."]}}